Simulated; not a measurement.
{"series": "Pt(CH3)2* + H* → Pt(CH3)* + CH4*, on the clean faces of conductors", "what_changes": "the face", "about": "These values are gathered from the members' own records, and the series may have further members that aren't given here. A pair of members is compared in the methods that have both. The methods disagree on it if two put it in opposite orders, each by more than any stated margin, and it's otherwise too close to tell if one is within that margin. Signs are counted likewise. A percentage is null where the mean size is within the margin. Agreement between methods doesn't show that they're right.", "quantities": [{"quantity": "the reaction's energy, in eV", "methods_and_checks": ["Plane-wave PAW DFT. rev-vdW-DF2 made the structures and vibrations, from starts that learned potentials proposed, and r²SCAN+rVV10, optB88-vdW and RPBE are single points on those structures. optB88-vdW is close kin to rev-vdW-DF2, so their agreement shows little, and RPBE has no dispersion, so it binds large fragments too weakly. A star marks what is adsorbed. Each fragment is alone in its cell on a clean face, where a film that grows is crowded and rough. Energies are electronic, with no zero-point energy unless they say so. Against 9 binding energies of H, O and small molecules on Ru, Rh and Ir, derived from measurements, the mean absolute error was 0.33 eV (29% of the mean size) in rev-vdW-DF2, 0.49 (43%) in r²SCAN+rVV10, 0.33 (29%) in optB88-vdW and 0.29 (25%) in RPBE. In rev-vdW-DF2, all of them were too strong. RPBE's error is mostly that of NH₃ and two alkanes, which it binds too weakly or not at all. In rev-vdW-DF2, 7 differences between them of over 0.2 eV (0.61 on average) were 25% off, and 100% had the right sign. So rev-vdW-DF2 missed our pass mark (0.2 eV and 25%, with differences under 50% off and 85% right in sign). Trends between faces are barely tested. No measured case had a halogen, a precursor or a large ligand, or was on Mo or a compound. In all 26 whole reactions that were checked against tabulated enthalpies (of metal halides, carbonyls and RuO₄), all four methods put the way from the gaseous precursor to the film too far uphill, by a mean 1.6 to 1.9 eV a molecule (47% to 57% of the mean size). Their spread doesn't show this error, and how it's shared among the steps is unknown."], "members": [{"member": "Pt(111)", "rev-vdW-DF2": 0.08, "r²SCAN+rVV10": 0.16, "optB88-vdW": 0.01, "RPBE": -0.15}, {"member": "PtSi(011)", "note": "Pt(CH3)2* has a pose 0.10 eV lower in rev-vdW-DF2 that counts as broken, though its Pt–C distance is only 2.73 Å, so its energy depends on where a bond is taken to end.", "rev-vdW-DF2": 0.22, "r²SCAN+rVV10": 0.41, "optB88-vdW": 0.17, "RPBE": 0.01}], "agreement": {"margin": 0.05, "all methods but RPBE": {"on_each_member's_sign": {"agree": 1, "disagree": 0, "too_close_to_tell": 1}, "on_each_pair's_order": {"agree": 1, "disagree": 0}}, "all methods": {"on_each_member's_sign": {"agree": 0, "disagree": 1, "too_close_to_tell": 1}, "on_each_pair's_order": {"agree": 1, "disagree": 0}}, "r²SCAN+rVV10 against rev-vdW-DF2": {"on_each_member's_sign": {"agree": 2, "disagree": 0}, "on_each_pair's_order": {"agree": 1, "disagree": 0}, "mean_difference": 0.135, "mean_absolute_difference_as_percent_of_the_mean_size": 90.0, "mean_absolute_difference_in_changes_between_members_as_percent_of_their_mean_size": 78.6}, "optB88-vdW against rev-vdW-DF2": {"on_each_member's_sign": {"agree": 1, "disagree": 0, "too_close_to_tell": 1}, "on_each_pair's_order": {"agree": 1, "disagree": 0}, "mean_difference": -0.06, "mean_absolute_difference_as_percent_of_the_mean_size": 40.0, "mean_absolute_difference_in_changes_between_members_as_percent_of_their_mean_size": 14.3}, "RPBE against rev-vdW-DF2": {"on_each_member's_sign": {"agree": 0, "disagree": 1, "too_close_to_tell": 1}, "on_each_pair's_order": {"agree": 1, "disagree": 0}, "mean_difference": -0.22, "mean_absolute_difference_as_percent_of_the_mean_size": 146.7, "mean_absolute_difference_in_changes_between_members_as_percent_of_their_mean_size": 14.3}}}, {"quantity": "the barrier, as the rise from the reactants to the highest of them, the top and the products, in eV", "methods_and_checks": ["Plane-wave PAW DFT. rev-vdW-DF2 made the structures and vibrations, from starts that learned potentials proposed, and r²SCAN+rVV10, optB88-vdW and RPBE are single points on those structures. optB88-vdW is close kin to rev-vdW-DF2, so their agreement shows little, and RPBE has no dispersion, so it binds large fragments too weakly. A star marks what is adsorbed. Each fragment is alone in its cell on a clean face, where a film that grows is crowded and rough. Energies are electronic, with no zero-point energy unless they say so. Against 15 barriers of small molecules on Ru, Rh, Ir and NiAl, derived from measurements (three are those of functionals that match molecular beams, one of them RPBE), the mean absolute error was 0.41 eV (46% of the mean size) in rev-vdW-DF2, 0.50 (55%) in r²SCAN+rVV10, 0.35 (39%) in optB88-vdW and 0.16 (18%) in RPBE. On average rev-vdW-DF2 put the 7 from the gas 0.56 eV (77%) too low, the 5 splittings on the surface 0.29 eV (31%) too low and the 3 recombinations 0.28 eV (22%) too high. In rev-vdW-DF2, 29 differences between them of over 0.2 eV (0.87 on average) were 58% off, and 86% had the right sign. So rev-vdW-DF2 missed our pass mark (0.2 eV and 25%, with differences under 50% off and 85% right in sign). RPBE met it. Trends between faces are barely tested. No measured case had a halogen, a precursor or a large ligand, or was on Mo or a silicide. In all 26 whole reactions that were checked against tabulated enthalpies (of metal halides, carbonyls and RuO₄), all four methods put the way from the gaseous precursor to the film too far uphill, by a mean 1.6 to 1.9 eV a molecule (47% to 57% of the mean size). Their spread doesn't show this error, and how it's shared among the steps is unknown."], "members": [{"member": "Pt(111)", "r²SCAN+rVV10": 0.94}, {"member": "PtSi(011)", "note": "Pt(CH3)2* has a pose 0.10 eV lower in rev-vdW-DF2 that counts as broken, though its Pt–C distance is only 2.73 Å, so its energy depends on where a bond is taken to end. ", "rev-vdW-DF2": 1.26, "r²SCAN+rVV10": 1.39, "optB88-vdW": 1.31, "RPBE": 1.34}]}]}